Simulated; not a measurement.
{"formula": "Cu2HgGeSeS3", "space_group": "Cm", "property": "elastic stiffness", "method": {"name": "r²SCAN, from the stresses under strains of about 1% with the atoms relaxed, at 0 K", "program": "dft", "known_error": "In our tests of r²SCAN on semiconductors and insulators without moments, the bulk modulus was typically 6% from the measured one (167 crystals), and the shear modulus 4%, mostly too high (57)."}, "notes": ["The constants are the independent ones, in Voigt's notation, with x along a and y in the plane of a and b.", "The first three moduli are a polycrystal's, as Hill's means of Reuss's and Voigt's bounds, and they give the sound speeds and the Debye temperature. The hydrostatic bulk modulus is a single crystal's, in the limit of zero pressure. The minimum conductivity is Cahill's estimate of what vibrations alone would carry in the same solid fully disordered, at high temperature, and isn't the crystal's.", "An elastically stable crystal can still have unstable vibrations.", "The values leave out spin–orbit coupling.", "The remaining notes are on the crystal's structure and ground state.", "r²SCAN puts Cu's and Ag's filled d levels too high, so such a compound's gap is typically 0.6 to 1.1 eV too narrow, and can close."], "structure": {"cell": {"a": 7.894, "b": 7.877, "c": 6.596, "beta": 126.21}, "sites": [["Cu", "4b", 0, 0.2351, 0], ["Hg", "2a", 0.4911, 0, 0.4839], ["Ge", "2a", 0.9815, 0, 0.4806], ["Se", "2a", 0.3548, 0, 0.7649], ["S", "2a", 0.8938, 0, 0.7505], ["S", "4b", 0.3546, 0.2751, 0.2156]], "relaxed_in": "r²SCAN", "starting_structure": "a calculated one from the Open Quantum Materials Database"}, "values": {"bulk_modulus_GPa": 72.8, "shear_modulus_GPa": 27.7, "young_modulus_GPa": 73.7, "poisson_ratio": 0.33, "elastically_stable": true, "elastic_constants_GPa": {"C11": 127, "C12": 38.0, "C13": 60.4, "C22": 117, "C23": 61.7, "C33": 91.4, "C44": 36.9, "C55": 37.0, "C66": 17.4, "C15": -1.3, "C25": 0.5, "C35": -0.7, "C46": -0.3}, "density_g_per_cm3": 5.78, "hydrostatic_bulk_modulus_GPa": 72.7, "bulk_modulus_bounds_GPa": [72.7, 72.8], "shear_modulus_bounds_GPa": [25.4, 29.9], "universal_anisotropy_index": 0.89, "bulk_over_shear_modulus": 2.63, "young_moduli_along_x_y_z_GPa": [86.7, 75.3, 44.6], "linear_compressibilities_along_x_y_z_per_TPa": [4.05, 4.45, 5.26], "longitudinal_sound_speed_km_per_s": 4.36, "transverse_sound_speed_km_per_s": 2.19, "mean_sound_speed_km_per_s": 2.45, "debye_temperature_K": 266, "minimum_lattice_thermal_conductivity_W_per_m_K": 0.65}, "ground_state": {"method": "r²SCAN", "program": "dft", "energy_above_hull_meV_per_atom": 24, "magnetic_order": "none"}, "run_times": {"this_property": ["r²SCAN relaxation in a fixed cell for the elastic constants, 9 runs (8 atoms, 1,584 k-points): from 1.8 min (3 steps) to 7.4 min (7 steps) on 16 vCPUs (AMD EPYC), summing to 39 min.", "r²SCAN single point for the elastic constants (8 atoms, 1,584 k-points): 38 s on 16 vCPUs (AMD EPYC).", "Together these used 11 vCPU-hours."]}}